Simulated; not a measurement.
{"formula": "BaMgAg2Au", "space_group": "Imm2", "property": "plasma frequency and Fermi velocity", "method": {"name": "r²SCAN", "program": "The DFT code and BoltzTraP2 26.3.1", "known_error": "In our tests on 28 metals, its plasma frequencies missed the measured ones by 13% in the median and were mostly too high, most of all in the magnets Fe and FeSn, at 1.7 and 2.6 times the measured."}, "notes": ["BoltzTraP2 interpolated the bands from 278 irreducible k-points. The sums over the Fermi surface are at 300 K, without spin–orbit coupling. The plasma frequency is Drude's, unscreened. All electrons are taken to have one mean free path λ, which isn't calculated. Correlations that make electrons heavier are left out."], "structure": {"cell": {"a": 4.366, "b": 4.507, "c": 12.651}, "sites": [["Ba", "2a", 0, 0, 0], ["Mg", "2b", 0, 0.5, 0.2428], ["Ag", "2a", 0, 0, 0.3824], ["Ag", "2b", 0, 0.5, 0.7445], ["Au", "2a", 0, 0, 0.6061]], "relaxed_in": "r²SCAN", "starting_structure": "a calculated one from the Alexandria database"}, "values": {"plasma_frequency_eV": 4.53, "rms_fermi_velocity_1e5_m_per_s": 6.28, "resistivity_times_mean_free_path_1e-16_ohm_m2": 16.9, "lowest_plasma_frequency_eV": 4.32, "highest_plasma_frequency_eV": 4.79, "resistivity_times_mean_free_path_along_best_axis_1e-16_ohm_m2": 15.9, "resistivity_times_mean_free_path_along_worst_axis_1e-16_ohm_m2": 18.2}, "ground_state": {"method": "r²SCAN", "program": "dft", "energy_above_hull_meV_per_atom": 61, "magnetic_order": "none"}, "notes_on_the_results": {"notes": ["The plasma frequency is 4.79 eV along c, 4.47 along b and 4.32 along a, with a root mean square of 4.53. On their own k-mesh, these sums have 0.50 states per eV and atom at the Fermi level.", "The resistivity times λ is 15.9 × 10⁻¹⁶ Ω m² along c, 16.8 along b and 18.2 along a, with a harmonic mean of 16.9."]}, "run_times": {"this_property": ["r²SCAN single point with band energies, 2 runs (5 atoms, 392 k-points): 26 s (bands at 110 k-points) and 1.8 min (bands at 278 k-points) on 4 vCPUs.", "r²SCAN single point with band energies (5 atoms, 392 k-points, bands at 320 k-points): 15 s on 16 vCPUs (AMD EPYC).", "BoltzTraP2, band interpolation and Boltzmann transport, 2 runs (5 atoms, 4 bands): 11 s (110 irreducible k-points) and 13 s (278 irreducible k-points) on 4 vCPUs (AMD EPYC).", "Together these used 14 vCPU-minutes."]}}